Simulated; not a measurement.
{"formula": "HfTi2Ni2Pd2As4", "space_group": "Pm", "property": "band gap", "method": {"name": "HSE06, without phonons or spin–orbit coupling, but for the values that name the coupling", "program": "dft", "known_error": "In our tests HSE06 closed several narrow gaps, of up to 0.3 eV, and an optical one of 0.75 eV. A zero can also be false where the real crystal has a lower symmetry."}, "values": {"band_gap_eV": 0.0, "band_gap_with_spin_orbit_eV": 0.0}, "structure": {"cell": {"a": 6.31, "b": 3.771, "c": 7.43, "beta": 91.35}, "sites": [["Hf", "1a", 0, 0, 0], ["Ti", "1b", 0.0749, 0.5, 0.3788], ["Ti", "1b", 0.568, 0.5, 0.492], ["Ni", "1a", 0.3913, 0, 0.2496], ["Ni", "1a", 0.9069, 0, 0.6288], ["Pd", "1b", 0.1763, 0.5, 0.7521], ["Pd", "1b", 0.6879, 0.5, 0.1136], ["As", "1a", 0.2968, 0, 0.5546], ["As", "1a", 0.7856, 0, 0.3289], ["As", "1b", 0.2923, 0.5, 0.0817], ["As", "1b", 0.764, 0.5, 0.7862]], "relaxed_in": "r²SCAN", "starting_structure": "a calculated one from the Open Quantum Materials Database"}, "ground_state": {"method": "r²SCAN", "program": "dft", "energy_above_hull_meV_per_atom": 13, "band_gap_eV": 0.0, "band_gap_with_spin_orbit_eV": 0.0, "magnetic_order": "none"}, "notes_on_the_results": {"notes": ["The valence and conduction bands overlap, by at least 0.30 eV.", "When HSE06 is made self-consistent with spin–orbit coupling, any gap is still under 0.05 eV."]}, "run_times": {"this_property": ["HSE06 single point with band energies (11 atoms, 105 k-points, bands at 18 k-points): 65 s on 16 vCPUs (AMD EPYC).", "HSE06+SOC single point with band energies (11 atoms, 105 k-points, bands at 2 k-points): 4.6 min on 32 vCPUs (AMD EPYC).", "Together these used 2.7 vCPU-hours."]}}